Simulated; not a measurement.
{"formula": "As", "space_group": "Cmce", "property": "orbital make-up of the electronic states", "method": {"name": "r²SCAN+rVV10, with Löwdin's projections of the states", "program": "our DFT code", "known_error": "In our tests on 61 crystals, our DFT code and VASP agreed within 0.05 eV on a centre and 1 point on a share nine times in ten, but another choice of orbitals often changes a share by 10 to 60% of itself, and typically moves a centre by 0.1 eV, or by 0.3 for an early metal's d and 0.7 for a metal's p."}, "notes": ["Our DFT code projects the states on free atoms' orbitals, made orthogonal by Löwdin's method, and our own script averages over energy, so counts and shares are approximate.", "A shell's centre is the mean energy of the middle 80% of its filled states, over all its element's atoms, and its marks are the means around their 10% and 90% points. Its count includes its share of the bonds, so a formally empty shell has one too.", "Energies are from the Fermi level, and states are counted down to −17 eV. A shell may have gaps between its marks, so its centre is a mean and needn't be a level. Weight in a distant band can pull a mark far out, and the centre too.", "Densities of states are of both spins, and are converged to about 5%, except beside narrow peaks and in dips. Those at the Fermi level are averaged over about 0.1 eV, so beside a steep edge they take in its tail.", "The rest of the states lies in shells that aren't named, such as most elements' outer s, or in no orbital, as between the atoms."], "caution": "The crystal's structure or ground state is in some doubt; see the notes after the results.", "values": {"filled_shells": {"As 4s": {"electrons_per_atom": 1.8, "centre_eV": -11.01, "lower_mark_eV": -14.4, "upper_mark_eV": -4.6}, "As 4p": {"electrons_per_atom": 3.2, "centre_eV": -3.89, "lower_mark_eV": -9.7, "upper_mark_eV": -1.5}}, "states_at_the_fermi_level_per_eV_per_atom": 0.005, "mean_states_per_eV_per_atom_in_ranges_from_the_fermi_level": {"−1.5 to 0 eV": 0.22, "−0.3 to 0 eV": 0.015, "0 to 0.3 eV": 0.011, "0 to 1.5 eV": 0.27}, "shares_at_the_fermi_level_percent": {"As 4p": 83, "As 4s": 15, "the rest": 2}, "states_at_the_fermi_level_per_eV_per_atom_of_its_element": {"As 4s": 0.001, "As 4p": 0.004}}, "structure": {"cell": {"a": 3.653, "b": 11.129, "c": 4.632}, "sites": [["As", "8f", 0, 0.1073, 0.0699]], "relaxed_in": "r²SCAN+rVV10", "starting_structure": "a measured one from the Crystallography Open Database"}, "ground_state": {"method": "r²SCAN+rVV10", "program": "our DFT code", "energy_above_hull_meV_per_atom": 0, "magnetic_order": "none"}, "notes_on_the_results": {"notes": ["Within 1.5 eV of the Fermi level the density of states, per eV and atom and averaged over about 0.1 eV, is highest (0.59) at the upper end of that range. Within 1.5 eV of the Fermi level it is lowest (0.004) at +0.05 eV.", "The remaining notes are on the crystal's structure and ground state.", "The ground state's bands, in r²SCAN+rVV10, touch or overlap only slightly, and that functional can close a real gap."]}, "run_times": {"this_property": ["Our DFT code, r²SCAN+rVV10 single point with density of states (4 atoms, 800 k-points, 5,054-point k-mesh for the density of states): 12 s on 16 vCPUs (AMD EPYC)."]}}